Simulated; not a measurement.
{"material": "amorphous In₅₇Zn₂₂Sn₁₃Ga₈ oxide", "nominal_atomic_percent": {"Ga": 3.26, "In": 23.22, "O": 59.27, "Sn": 5.3, "Zn": 8.96}, "how_its_cells_were_made": "The learned potential PET-MAD-S 1.6 cooled 6 melts of about 100 atoms (starting temperature 3300 to 3800 K) at 73 to 230 K/ps, with its pressure corrected to DFT's, to 45% of their starting temperature, and then to 300 K in a few ps. VASP, in r²SCAN+rVV10 without spin, then relaxed each glass's atoms and volume at 0 K. Springs kept the hot anions from pairing. So fast a quench leaves more disorder than a real glass has, and the composition may really crystallise or unmix.", "cell": "Number 4 of 6. One cell's values scatter about the glass's.", "atoms_in_the_cell": {"Ga": 3, "In": 23, "O": 58, "Sn": 5, "Zn": 9}, "structure": {"method": "A learned potential's quench, last relaxed in r²SCAN+rVV10 by our DFT code.", "cubic_cell_side_angstrom": 10.784, "positions_angstrom": {"Ga": [[4.84, 2.88, 10.52], [1.69, 10.11, 4.81], [7.61, 9.73, 10.31]], "In": [[6.71, 3.34, 5.37], [9.7, 4.41, 3.48], [3.88, 1.07, 7.03], [3.22, 5.24, 1.02], [7.06, 6.5, 5.16], [8.6, 7.19, 1.66], [1.15, 6.18, 6.11], [0.03, 9.34, 0.42], [5.6, 6.93, 10.5], [6.66, 4.37, 2.14], [9.37, 3.98, 7.89], [10.2, 1.14, 9.33], [5.76, 4.37, 8.25], [10.73, 3.63, 0.68], [9.75, 8.12, 4.46], [10.09, 8.94, 7.56], [2.18, 3.59, 8.6], [1.44, 2.84, 4.81], [3.59, 9.24, 2.06], [7.84, 2.03, 0.34], [0.04, 0.83, 2.73], [2.59, 0.84, 10.26], [0.38, 6.21, 9.39]], "O": [[0.89, 7.56, 7.81], [2.36, 4.72, 5.03], [2.31, 2.47, 6.78], [10.06, 2.02, 7.48], [0.14, 9.99, 9.12], [0.63, 4.79, 7.71], [4.52, 4.52, 2.69], [8.9, 0.72, 3.74], [5.78, 10.66, 7.55], [1.13, 2.23, 9.88], [1.56, 4.78, 10.5], [0.51, 2.93, 2.63], [9.38, 3.07, 9.96], [8.09, 0.58, 9.53], [2.26, 6.02, 2.67], [7.54, 4.61, 6.94], [3.85, 7.32, 0.76], [7.98, 8.91, 8.42], [6.22, 2.16, 3.69], [5.93, 2.58, 1.21], [4.37, 7.9, 3.48], [9.05, 10.21, 6.25], [3.73, 7.95, 8.61], [3.83, 2.21, 9.13], [5.22, 5.37, 5.28], [10.08, 5.56, 1.69], [3.36, 2.28, 0.97], [10.1, 3.25, 5.16], [6.93, 6.14, 1.09], [10.54, 6.14, 4.56], [10.36, 8.42, 2.42], [7.54, 0.1, 1.29], [6.13, 6.4, 8.58], [3.73, 4.93, 7.81], [4.74, 4.75, 10.48], [4.9, 0.08, 2.55], [6.45, 10.03, 4.77], [5.21, 2.77, 6.73], [9.21, 5.79, 9.03], [8.55, 7.61, 6.29], [8.87, 8.51, 0.1], [7.62, 4.76, 4.02], [6.5, 2.8, 9.42], [0.56, 8.87, 5.59], [3.33, 2.09, 4.31], [1.84, 10.17, 3.01], [0.97, 7.49, 0.12], [3.22, 10.08, 5.83], [7.63, 1.73, 6.28], [2.43, 9.79, 0.4], [5.89, 9.07, 10.4], [3.09, 10.52, 8.49], [10.47, 0.57, 0.76], [3.01, 7.16, 5.78], [0.57, 0.85, 4.87], [7.91, 7.65, 3.59], [5.81, 7.96, 6.25], [8.56, 3.33, 1.83]], "Sn": [[7.18, 9.46, 6.59], [9.47, 1.34, 5.67], [6.95, 0.31, 3.17], [4.39, 2.1, 2.69], [3.69, 6.06, 4.09]], "Zn": [[2.67, 8.1, 10.17], [0.72, 6.88, 2.15], [7.94, 6.92, 8.22], [2.47, 8.85, 7.36], [4.42, 6.74, 7.22], [3.74, 3.88, 6.1], [4.69, 9.05, 4.99], [4.81, 9.59, 8.91], [6.94, 1.43, 8.08]]}}, "density": {"method": "The volume that VASP's r²SCAN+rVV10 gave after the learned potential's quench.", "known_error": "It was 4% from the measured density (root mean square) in 45 oxide glasses and dense films.", "g_per_cm3": 6.57}, "thermal_conductivity": {"method": "Calculated by the harmonic theory of Allen and Feldman, in r²SCAN+rVV10 without spin, by our plane-wave PAW DFT code. That relaxed the cell's atoms again at its volume, to 0.003 eV/Å, and found its force constants by perturbation theory, at 500 eV and Γ. They were interpolated to 4×4×4 wavevectors, with the long-ranged forces of the Born charges. A mode's diffusivity sums its couplings to the others by the heat flux, and we gave that sum's delta function a Gaussian's standard deviation of 1 meV, which is four spacings of the lower half of the modes. The modes have Bose–Einstein statistics, and the structure is frozen at every temperature. Anharmonicity, the long free paths of sound waves, any electrons' heat and a film's interfaces are left out.", "known_error": "It usually reads low, and it failed its check on films. For about 55 bulk oxide glasses at room temperature, it gave a median 0.8 of the measured value, and 0.65 to 1.1 for eight in ten. About a quarter of those were measured as diffusivities, which we multiplied by our own heat capacities. For 19 oxide and nitride films the median was 0.8 too, but that range was 0.5 to 1.6, and it predicted the changes between one laboratory's films no better than assuming none. In–Zn and In–Ga–Zn oxides read 0.45 to 0.75, and no oxide of Hf or Zr could be checked. Other temperatures are nearly unchecked, and the cold values can be much lower still, as Si₃N₄'s was at 100 K.", "at_300_k_w_per_m_k": 0.806, "along_x_y_and_z_at_300_k_w_per_m_k": [0.793, 0.788, 0.836], "by_temperature_w_per_m_k": {"100 K": 0.452, "150 K": 0.595, "200 K": 0.694, "250 K": 0.76, "300 K": 0.806, "400 K": 0.86, "500 K": 0.889, "600 K": 0.906}}, "dielectric_response": {"method": "Perturbation theory in r²SCAN+rVV10 by our DFT code, on a shifted 2×2×2 mesh, with the ions' part from the harmonic modes at Γ. One soft mode can dominate that part in a cell.", "known_error": "These weren't themselves checked against measurements. In 356 oxide cells both constants were a median 2% above those of a method in VASP, whose static constant erred by about 25% against measured oxides. That one was 1.6 to 1.8 times too high for five of nine films with much La or Zr, and only 0.4 to 0.6 of the four highest measured constants, those of Nb₂O₅, SrTa₂O₆, LaLuO₃ and a bismuth borate.", "electronic_dielectric_constant": 4.44, "static_dielectric_constant": 16.7, "mean_born_charges_e": {"Ga": 2.96, "In": 3.27, "O": -2.13, "Sn": 4.05, "Zn": 2.15}}, "notes_on_the_results": {"remarks": ["1 of the 6 melts showed Bragg peaks at first, and ended amorphous only when cooled again, faster."]}, "run_times": ["r²SCAN+rVV10 relaxation, perturbation theory with a field and Allen–Feldman sums in our DFT code (98 atoms): 754 s on 16 vCPUs (AMD EPYC)."]}